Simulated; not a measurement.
{"material": "amorphous Si₆₁Ca₃₉ oxide", "nominal_atomic_percent": {"Ca": 14.94, "O": 61.69, "Si": 23.37}, "how_its_cells_were_made": "The learned potential PET-MAD-S 1.6 cooled 6 melts of about 100 atoms (starting temperature 3700 to 4300 K) at 82 to 94 K/ps, with its pressure corrected to DFT's, to 45% of their starting temperature, and then to 300 K in a few ps. VASP, in r²SCAN+rVV10 without spin, then relaxed each glass's atoms and volume at 0 K. Springs kept the hot anions from pairing. So fast a quench leaves more disorder than a real glass has, and the composition may really crystallise or unmix.", "cell": "Number 6 of 6. One cell's values scatter about the glass's.", "atoms_in_the_cell": {"Ca": 15, "O": 63, "Si": 24}, "structure": {"method": "A learned potential's quench, last relaxed in r²SCAN+rVV10 by our DFT code.", "cubic_cell_side_angstrom": 11.26, "positions_angstrom": {"Ca": [[6.89, 3.96, 10.04], [2.66, 8.89, 9.51], [4.56, 7.46, 2.36], [9.37, 1.66, 0.88], [8.58, 9.66, 6.09], [4.25, 8.87, 5.76], [2.72, 5.75, 11.15], [10.65, 10.46, 2.97], [10.46, 10.7, 9.29], [2.74, 2.96, 8.23], [11.23, 7.79, 0.95], [10.26, 6.41, 5.17], [8.28, 7.28, 10.2], [2.66, 10.27, 3.11], [5.27, 4.79, 4.92]], "O": [[8.29, 2.15, 6.25], [8.67, 0.51, 10.36], [10.13, 8.36, 9.36], [6.33, 10.95, 9.12], [6.77, 9.45, 0.49], [6.3, 0.83, 4.0], [4.06, 10.95, 4.87], [4.72, 5.59, 1.16], [10.69, 3.49, 9.13], [5.38, 0.48, 0.69], [9.24, 4.68, 2.49], [9.75, 4.39, 6.79], [6.3, 3.76, 6.9], [8.64, 10.94, 7.92], [4.95, 2.98, 0.82], [4.24, 9.55, 7.91], [2.96, 1.26, 11.16], [6.46, 9.13, 5.4], [1.82, 3.84, 10.16], [3.95, 7.03, 9.76], [8.24, 4.18, 4.71], [10.58, 2.8, 4.99], [4.34, 9.58, 1.75], [6.42, 6.11, 10.39], [3.54, 1.46, 2.43], [8.88, 11.19, 4.44], [1.9, 9.82, 5.91], [4.28, 2.3, 4.8], [7.28, 1.97, 8.61], [1.71, 2.76, 3.85], [0.89, 6.35, 4.15], [8.6, 5.19, 9.06], [9.62, 6.23, 0.4], [7.93, 11.14, 2.08], [2.1, 6.9, 1.77], [4.57, 9.74, 10.43], [5.81, 1.14, 6.52], [7.09, 8.62, 2.86], [0.35, 1.64, 10.81], [8.37, 7.45, 4.87], [6.28, 8.28, 9.03], [1.08, 8.25, 7.9], [2.15, 1.28, 6.96], [8.36, 3.66, 0.39], [0.77, 0.53, 4.73], [11.0, 6.02, 8.25], [10.63, 8.53, 5.88], [0.75, 8.75, 2.96], [10.8, 1.52, 2.66], [5.75, 6.84, 4.25], [0.14, 10.72, 7.15], [1.24, 11.08, 1.44], [1.34, 10.62, 10.1], [6.46, 4.2, 2.75], [4.76, 3.73, 9.06], [3.8, 4.45, 6.69], [1.1, 7.23, 10.26], [9.36, 9.13, 1.38], [3.91, 4.02, 3.03], [8.19, 2.21, 2.97], [10.92, 3.93, 0.52], [5.56, 6.05, 7.87], [3.06, 8.04, 3.95]], "Si": [[5.06, 4.24, 1.85], [5.26, 10.12, 0.58], [9.24, 3.32, 5.69], [7.83, 0.68, 3.52], [7.77, 0.41, 9.04], [8.02, 3.82, 3.12], [5.09, 0.87, 5.07], [9.95, 4.76, 8.39], [7.85, 9.51, 1.73], [1.38, 0.15, 6.23], [9.5, 4.72, 0.85], [5.01, 4.53, 7.71], [0.57, 9.17, 6.65], [4.19, 1.53, 0.91], [3.27, 2.61, 3.56], [0.37, 3.27, 10.47], [0.12, 7.41, 9.0], [6.94, 7.95, 4.4], [1.5, 0.45, 0.0], [6.88, 2.23, 7.06], [5.4, 9.66, 8.98], [0.29, 1.95, 3.98], [1.68, 7.42, 3.29], [5.47, 6.83, 9.33]]}}, "density": {"method": "The volume that VASP's r²SCAN+rVV10 gave after the learned potential's quench.", "known_error": "It was 4% from the measured density (root mean square) in 45 oxide glasses and dense films.", "g_per_cm3": 2.66}, "thermal_conductivity": {"method": "Calculated by the harmonic theory of Allen and Feldman, in r²SCAN+rVV10 without spin, by our plane-wave PAW DFT code. That relaxed the cell's atoms again at its volume, to 0.003 eV/Å, and found its force constants by perturbation theory, at 500 eV and Γ. They were interpolated to 4×4×4 wavevectors, with the long-ranged forces of the Born charges. A mode's diffusivity sums its couplings to the others by the heat flux, and we gave that sum's delta function a Gaussian's standard deviation of 1.3 meV, which is four spacings of the lower half of the modes. The modes have Bose–Einstein statistics, and the structure is frozen at every temperature. Anharmonicity, the long free paths of sound waves, any electrons' heat and a film's interfaces are left out.", "known_error": "It usually reads low, and it failed its check on films. For about 55 bulk oxide glasses at room temperature, it gave a median 0.8 of the measured value, and 0.65 to 1.1 for eight in ten. About a quarter of those were measured as diffusivities, which we multiplied by our own heat capacities. For 19 oxide and nitride films the median was 0.8 too, but that range was 0.5 to 1.6, and it predicted the changes between one laboratory's films no better than assuming none. In–Zn and In–Ga–Zn oxides read 0.45 to 0.75, and no oxide of Hf or Zr could be checked. Other temperatures are nearly unchecked, and the cold values can be much lower still, as Si₃N₄'s was at 100 K.", "at_300_k_w_per_m_k": 0.836, "along_x_y_and_z_at_300_k_w_per_m_k": [0.917, 0.822, 0.768], "by_temperature_w_per_m_k": {"100 K": 0.454, "150 K": 0.614, "200 K": 0.716, "250 K": 0.785, "300 K": 0.836, "400 K": 0.903, "500 K": 0.945, "600 K": 0.972}}, "dielectric_response": {"method": "Perturbation theory in r²SCAN+rVV10 by our DFT code, on a shifted 2×2×2 mesh, with the ions' part from the harmonic modes at Γ. One soft mode can dominate that part in a cell.", "known_error": "These weren't themselves checked against measurements. In 356 oxide cells both constants were a median 2% above those of a method in VASP, whose static constant erred by about 25% against measured oxides. That one was 1.6 to 1.8 times too high for five of nine films with much La or Zr, and only 0.4 to 0.6 of the four highest measured constants, those of Nb₂O₅, SrTa₂O₆, LaLuO₃ and a bismuth borate.", "electronic_dielectric_constant": 2.55, "static_dielectric_constant": 7.06, "mean_born_charges_e": {"Ca": 2.34, "O": -1.74, "Si": 3.1}}, "run_times": ["r²SCAN+rVV10 relaxation, perturbation theory with a field and Allen–Feldman sums in our DFT code (102 atoms): 450 s on 16 vCPUs (AMD EPYC)."]}